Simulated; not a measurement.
{"series": "Core levels of the products of the adsorption of MoOCl4 on the close-packed faces of bare metals", "what_changes": "the metal", "about": "These values are gathered from the members' own records, and the series may have further members that aren't given here. A pair of members is compared in the methods that have both. The methods disagree on it if two put it in opposite orders, each by more than any stated margin, and it's otherwise too close to tell if one is within that margin. Signs are counted likewise. A percentage is null where the mean size is within the margin. Agreement between methods doesn't show that they're right.", "quantities": [{"quantity": "Mo 3d5/2 binding energy from the Fermi level, in eV", "methods_and_checks": ["Plane-wave PAW DFT in VASP 6.6.1, as the difference of total energies with and without a core hole, corrected on a surface for the hole's periodic images. Each functional takes the same structure, which r²SCAN+rVV10 in our DFT code relaxed, mostly from a learned potential's proposal. Each element's binding energies are tied to one measured line, so the functionals' agreement on their size shows little, and it's their changes between members that test them. The runs have a frozen core, and on our test molecules r²SCAN's 2p shifts of Al, Si, P and S were on average 6 to 7% larger than all-electron PySCF's, by up to 0.6 eV, and some metals' were off by as large a share or more. A small shift whose initial- and final-state parts nearly cancel can be off by a larger one. A member with unlike atoms of an element gives the sort that its note names. Unless the quantity names an element, that atom can be of another element from one member to the next, as the one that binds comes first. Outside metals each face has its own zero, its vacuum level, so a change of binding energy between faces includes that of their potentials, and spectra wouldn't show it as it stands. Members can differ in their site and coverage, and their own records have the known errors."], "members": [{"member": "bare Co(0001)", "note": "3d5/2 of Mo in Cl2MoO, bonded to O and 2 Cl, and to 2 Co of the surface; its own record has a doubt; its sort is unchecked against measurements", "r²SCAN": 228.84, "RPBE": 228.81, "PBEsol": 228.84}, {"member": "bare Cu(111)", "note": "3d5/2 of Mo in Cl3MoO, bonded to O and 3 Cl, and to 3 Cu of the surface; its sort is unchecked against measurements", "r²SCAN": 229.01, "RPBE": 228.92, "PBEsol": 228.93}, {"member": "bare Mo(110)", "note": "3d5/2 of Mo in ClMoO, bonded to O and Cl, and to 3 Mo of the surface; its sort is unchecked against measurements", "r²SCAN": 227.49, "RPBE": 227.49, "PBEsol": 227.51}, {"member": "bare Ru(0001)", "note": "3d5/2 of Mo in ClMoO, bonded to O and Cl, and to 2 Ru of the surface; its sort is unchecked against measurements", "r²SCAN": 228.63, "RPBE": 228.52, "PBEsol": 228.51}, {"member": "bare Rh(111)", "note": "3d5/2 of Mo in Cl2MoO, bonded to O and 2 Cl, and to 2 Rh of the surface; its sort is unchecked against measurements", "r²SCAN": 229.32, "RPBE": 229.18, "PBEsol": 229.17}, {"member": "bare W(110)", "note": "3d5/2 of Mo in Cl2Mo, bonded to 2 Cl, and to 4 W of the surface; its sort is unchecked against measurements", "r²SCAN": 227.5, "RPBE": 227.44, "PBEsol": 227.45}, {"member": "bare Ir(111)", "note": "3d5/2 of Mo in Cl3MoO, bonded to O and 3 Cl, and to 2 Ir of the surface; its sort is unchecked against measurements", "r²SCAN": 229.34, "RPBE": 229.19, "PBEsol": 229.18}], "agreement": {"margin": 0.1, "all methods": {"on_each_member's_sign": {"agree": 7, "disagree": 0}, "on_each_pair's_order": {"agree": 18, "disagree": 0, "too_close_to_tell": 3}}, "RPBE against r²SCAN": {"on_each_member's_sign": {"agree": 7, "disagree": 0}, "on_each_pair's_order": {"agree": 19, "disagree": 0, "too_close_to_tell": 2}, "mean_difference": -0.0829, "mean_absolute_difference_as_percent_of_the_mean_size": 0.0, "mean_absolute_difference_in_changes_between_members_as_percent_of_their_mean_size": 7.5}, "PBEsol against r²SCAN": {"on_each_member's_sign": {"agree": 7, "disagree": 0}, "on_each_pair's_order": {"agree": 18, "disagree": 0, "too_close_to_tell": 3}, "mean_difference": -0.0771, "mean_absolute_difference_as_percent_of_the_mean_size": 0.0, "mean_absolute_difference_in_changes_between_members_as_percent_of_their_mean_size": 9.5}}}, {"quantity": "shift from free MoOCl4's Mo bonded to O and 4 Cl, in eV", "methods_and_checks": ["Plane-wave PAW DFT in VASP 6.6.1, as the difference of total energies with and without a core hole, corrected on a surface for the hole's periodic images. Each functional takes the same structure, which r²SCAN+rVV10 in our DFT code relaxed, mostly from a learned potential's proposal. Each element's binding energies are tied to one measured line, so the functionals' agreement on their size shows little, and it's their changes between members that test them. The runs have a frozen core, and on our test molecules r²SCAN's 2p shifts of Al, Si, P and S were on average 6 to 7% larger than all-electron PySCF's, by up to 0.6 eV, and some metals' were off by as large a share or more. A small shift whose initial- and final-state parts nearly cancel can be off by a larger one. A member with unlike atoms of an element gives the sort that its note names. Unless the quantity names an element, that atom can be of another element from one member to the next, as the one that binds comes first. Outside metals each face has its own zero, its vacuum level, so a change of binding energy between faces includes that of their potentials, and spectra wouldn't show it as it stands. Members can differ in their site and coverage, and their own records have the known errors."], "members": [{"member": "bare Co(0001)", "note": "3d5/2 of Mo in Cl2MoO, bonded to O and 2 Cl, and to 2 Co of the surface; counted from free MoOCl4's Mo bonded to O and 4 Cl; its own record has a doubt; its sort is unchecked against measurements", "r²SCAN": -6.22, "RPBE": -5.97, "PBEsol": -5.59}, {"member": "bare Cu(111)", "note": "3d5/2 of Mo in Cl3MoO, bonded to O and 3 Cl, and to 3 Cu of the surface; counted from free MoOCl4's Mo bonded to O and 4 Cl; its sort is unchecked against measurements", "r²SCAN": -6.22, "RPBE": -6.02, "PBEsol": -5.68}, {"member": "bare Mo(110)", "note": "3d5/2 of Mo in ClMoO, bonded to O and Cl, and to 3 Mo of the surface; counted from free MoOCl4's Mo bonded to O and 4 Cl; its sort is unchecked against measurements", "r²SCAN": -7.95, "RPBE": -7.62, "PBEsol": -7.28}, {"member": "bare Ru(0001)", "note": "3d5/2 of Mo in ClMoO, bonded to O and Cl, and to 2 Ru of the surface; counted from free MoOCl4's Mo bonded to O and 4 Cl; its sort is unchecked against measurements", "r²SCAN": -6.4, "RPBE": -6.17, "PBEsol": -5.85}, {"member": "bare Rh(111)", "note": "3d5/2 of Mo in Cl2MoO, bonded to O and 2 Cl, and to 2 Rh of the surface; counted from free MoOCl4's Mo bonded to O and 4 Cl; its sort is unchecked against measurements", "r²SCAN": -5.62, "RPBE": -5.41, "PBEsol": -5.08}, {"member": "bare W(110)", "note": "3d5/2 of Mo in Cl2Mo, bonded to 2 Cl, and to 4 W of the surface; counted from free MoOCl4's Mo bonded to O and 4 Cl; its sort is unchecked against measurements", "r²SCAN": -7.66, "RPBE": -7.43, "PBEsol": -7.17}, {"member": "bare Ir(111)", "note": "3d5/2 of Mo in Cl3MoO, bonded to O and 3 Cl, and to 2 Ir of the surface; counted from free MoOCl4's Mo bonded to O and 4 Cl; its sort is unchecked against measurements", "r²SCAN": -5.17, "RPBE": -5.01, "PBEsol": -4.71}], "agreement": {"margin": 0.1, "all methods": {"on_each_member's_sign": {"agree": 7, "disagree": 0}, "on_each_pair's_order": {"agree": 20, "disagree": 0, "too_close_to_tell": 1}}, "RPBE against r²SCAN": {"on_each_member's_sign": {"agree": 7, "disagree": 0}, "on_each_pair's_order": {"agree": 20, "disagree": 0, "too_close_to_tell": 1}, "mean_difference": 0.23, "mean_absolute_difference_as_percent_of_the_mean_size": 3.6, "mean_absolute_difference_in_changes_between_members_as_percent_of_their_mean_size": 5.0}, "PBEsol against r²SCAN": {"on_each_member's_sign": {"agree": 7, "disagree": 0}, "on_each_pair's_order": {"agree": 20, "disagree": 0, "too_close_to_tell": 1}, "mean_difference": 0.554, "mean_absolute_difference_as_percent_of_the_mean_size": 8.6, "mean_absolute_difference_in_changes_between_members_as_percent_of_their_mean_size": 7.3}}}, {"quantity": "Cl 2p3/2 binding energy from the Fermi level, in eV", "methods_and_checks": ["Plane-wave PAW DFT in VASP 6.6.1, as the difference of total energies with and without a core hole, corrected on a surface for the hole's periodic images. Each functional takes the same structure, which r²SCAN+rVV10 in our DFT code relaxed, mostly from a learned potential's proposal. Each element's binding energies are tied to one measured line, so the functionals' agreement on their size shows little, and it's their changes between members that test them. The runs have a frozen core, and on our test molecules r²SCAN's 2p shifts of Al, Si, P and S were on average 6 to 7% larger than all-electron PySCF's, by up to 0.6 eV, and some metals' were off by as large a share or more. A small shift whose initial- and final-state parts nearly cancel can be off by a larger one. A member with unlike atoms of an element gives the sort that its note names. Unless the quantity names an element, that atom can be of another element from one member to the next, as the one that binds comes first. Outside metals each face has its own zero, its vacuum level, so a change of binding energy between faces includes that of their potentials, and spectra wouldn't show it as it stands. Members can differ in their site and coverage, and their own records have the known errors."], "members": [{"member": "bare Co(0001)", "note": "2p3/2 of Cl, bonded to 3 Co of the surface; its sort is unchecked against measurements", "r²SCAN": 198.59, "RPBE": 198.6, "PBEsol": 198.63}, {"member": "bare Cu(111)", "note": "2p3/2 of Cl, bonded to 3 Cu of the surface; its sort is unchecked against measurements", "r²SCAN": 198.2, "RPBE": 198.28, "PBEsol": 198.3}, {"member": "bare Mo(110)", "note": "2p3/2 of Cl, bonded to 3 Mo of the surface; its sort is unchecked against measurements", "r²SCAN": 199.32, "RPBE": 199.35, "PBEsol": 199.39}, {"member": "bare Ru(0001)", "note": "2p3/2 of Cl, bonded to 3 Ru of the surface; its sort is unchecked against measurements", "r²SCAN": 198.83, "RPBE": 198.91, "PBEsol": 198.98}, {"member": "bare Rh(111)", "note": "2p3/2 of Cl, bonded to 3 Rh of the surface; its sort is unchecked against measurements", "r²SCAN": 198.57, "RPBE": 198.65, "PBEsol": 198.71}, {"member": "bare W(110)", "note": "2p3/2 of Cl, bonded to 3 W of the surface; its sort is unchecked against measurements", "r²SCAN": 199.44, "RPBE": 199.5, "PBEsol": 199.53}, {"member": "bare Ir(111)", "note": "2p3/2 of Cl, bonded to 3 Ir of the surface; its sort is unchecked against measurements", "r²SCAN": 198.72, "RPBE": 198.81, "PBEsol": 198.86}], "agreement": {"margin": 0.1, "all methods": {"on_each_member's_sign": {"agree": 7, "disagree": 0}, "on_each_pair's_order": {"agree": 19, "disagree": 0, "too_close_to_tell": 2}}, "RPBE against r²SCAN": {"on_each_member's_sign": {"agree": 7, "disagree": 0}, "on_each_pair's_order": {"agree": 19, "disagree": 0, "too_close_to_tell": 2}, "mean_difference": 0.0614, "mean_absolute_difference_as_percent_of_the_mean_size": 0.0, "mean_absolute_difference_in_changes_between_members_as_percent_of_their_mean_size": 6.6}, "PBEsol against r²SCAN": {"on_each_member's_sign": {"agree": 7, "disagree": 0}, "on_each_pair's_order": {"agree": 20, "disagree": 0, "too_close_to_tell": 1}, "mean_difference": 0.104, "mean_absolute_difference_as_percent_of_the_mean_size": 0.1, "mean_absolute_difference_in_changes_between_members_as_percent_of_their_mean_size": 9.5}}}, {"quantity": "shift from free MoOCl4's Cl bonded to Mo, in eV", "methods_and_checks": ["Plane-wave PAW DFT in VASP 6.6.1, as the difference of total energies with and without a core hole, corrected on a surface for the hole's periodic images. Each functional takes the same structure, which r²SCAN+rVV10 in our DFT code relaxed, mostly from a learned potential's proposal. Each element's binding energies are tied to one measured line, so the functionals' agreement on their size shows little, and it's their changes between members that test them. The runs have a frozen core, and on our test molecules r²SCAN's 2p shifts of Al, Si, P and S were on average 6 to 7% larger than all-electron PySCF's, by up to 0.6 eV, and some metals' were off by as large a share or more. A small shift whose initial- and final-state parts nearly cancel can be off by a larger one. A member with unlike atoms of an element gives the sort that its note names. Unless the quantity names an element, that atom can be of another element from one member to the next, as the one that binds comes first. Outside metals each face has its own zero, its vacuum level, so a change of binding energy between faces includes that of their potentials, and spectra wouldn't show it as it stands. Members can differ in their site and coverage, and their own records have the known errors."], "members": [{"member": "bare Co(0001)", "note": "2p3/2 of Cl, bonded to 3 Co of the surface; counted from free MoOCl4's Cl bonded to Mo; its sort is unchecked against measurements", "r²SCAN": -2.19, "RPBE": -2.3, "PBEsol": -2.08}, {"member": "bare Cu(111)", "note": "2p3/2 of Cl, bonded to 3 Cu of the surface; counted from free MoOCl4's Cl bonded to Mo; its sort is unchecked against measurements", "r²SCAN": -2.73, "RPBE": -2.79, "PBEsol": -2.59}, {"member": "bare Mo(110)", "note": "2p3/2 of Cl, bonded to 3 Mo of the surface; counted from free MoOCl4's Cl bonded to Mo; its sort is unchecked against measurements", "r²SCAN": -1.83, "RPBE": -1.89, "PBEsol": -1.68}, {"member": "bare Ru(0001)", "note": "2p3/2 of Cl, bonded to 3 Ru of the surface; counted from free MoOCl4's Cl bonded to Mo; its sort is unchecked against measurements", "r²SCAN": -1.91, "RPBE": -1.9, "PBEsol": -1.66}, {"member": "bare Rh(111)", "note": "2p3/2 of Cl, bonded to 3 Rh of the surface; counted from free MoOCl4's Cl bonded to Mo; its sort is unchecked against measurements", "r²SCAN": -2.09, "RPBE": -2.06, "PBEsol": -1.81}, {"member": "bare W(110)", "note": "2p3/2 of Cl, bonded to 3 W of the surface; counted from free MoOCl4's Cl bonded to Mo; its sort is unchecked against measurements", "r²SCAN": -1.43, "RPBE": -1.5, "PBEsol": -1.36}, {"member": "bare Ir(111)", "note": "2p3/2 of Cl, bonded to 3 Ir of the surface; counted from free MoOCl4's Cl bonded to Mo; its sort is unchecked against measurements", "r²SCAN": -1.51, "RPBE": -1.52, "PBEsol": -1.31}], "agreement": {"margin": 0.1, "all methods": {"on_each_member's_sign": {"agree": 7, "disagree": 0}, "on_each_pair's_order": {"agree": 18, "disagree": 0, "too_close_to_tell": 3}}, "RPBE against r²SCAN": {"on_each_member's_sign": {"agree": 7, "disagree": 0}, "on_each_pair's_order": {"agree": 18, "disagree": 0, "too_close_to_tell": 3}, "mean_difference": -0.0386, "mean_absolute_difference_as_percent_of_the_mean_size": 2.6, "mean_absolute_difference_in_changes_between_members_as_percent_of_their_mean_size": 11.4}, "PBEsol against r²SCAN": {"on_each_member's_sign": {"agree": 7, "disagree": 0}, "on_each_pair's_order": {"agree": 18, "disagree": 0, "too_close_to_tell": 3}, "mean_difference": 0.171, "mean_absolute_difference_as_percent_of_the_mean_size": 8.8, "mean_absolute_difference_in_changes_between_members_as_percent_of_their_mean_size": 17.6}}}, {"quantity": "O 1s binding energy from the Fermi level, in eV", "methods_and_checks": ["Plane-wave PAW DFT in VASP 6.6.1, as the difference of total energies with and without a core hole, corrected on a surface for the hole's periodic images. Each functional takes the same structure, which r²SCAN+rVV10 in our DFT code relaxed, mostly from a learned potential's proposal. Each element's binding energies are tied to one measured line, so the functionals' agreement on their size shows little, and it's their changes between members that test them. The runs have a frozen core, and on our test molecules r²SCAN's 2p shifts of Al, Si, P and S were on average 6 to 7% larger than all-electron PySCF's, by up to 0.6 eV, and some metals' were off by as large a share or more. A small shift whose initial- and final-state parts nearly cancel can be off by a larger one. A member with unlike atoms of an element gives the sort that its note names. Unless the quantity names an element, that atom can be of another element from one member to the next, as the one that binds comes first. Outside metals each face has its own zero, its vacuum level, so a change of binding energy between faces includes that of their potentials, and spectra wouldn't show it as it stands. Members can differ in their site and coverage, and their own records have the known errors."], "members": [{"member": "bare Co(0001)", "note": "1s of O in Cl2MoO, bonded to Mo, and to 2 Co of the surface; its sort is unchecked against measurements", "r²SCAN": 530.59, "RPBE": 530.69, "PBEsol": 530.91}, {"member": "bare Cu(111)", "note": "1s of O in Cl3MoO, bonded to Mo, and to Cu of the surface; its sort is unchecked against measurements", "r²SCAN": 530.61, "RPBE": 530.65, "PBEsol": 530.82}, {"member": "bare Mo(110)", "note": "1s of O in ClMoO, bonded to Mo, and to 3 Mo of the surface; its sort is unchecked against measurements", "r²SCAN": 530.78, "RPBE": 530.86, "PBEsol": 531.09}, {"member": "bare Ru(0001)", "note": "1s of O in ClMoO, bonded to Mo, and to Ru of the surface; its sort is unchecked against measurements", "r²SCAN": 529.77, "RPBE": 529.84, "PBEsol": 530.03}, {"member": "bare Rh(111)", "note": "1s of O in Cl2MoO, bonded to Mo, and to Rh of the surface; its sort is unchecked against measurements", "r²SCAN": 530.25, "RPBE": 530.28, "PBEsol": 530.45}, {"member": "bare W(110)", "note": "1s of O, bonded to 3 W of the surface; its sort is unchecked against measurements", "r²SCAN": 530.55, "RPBE": 530.61, "PBEsol": 530.8}, {"member": "bare Ir(111)", "note": "1s of O in Cl3MoO, bonded to Mo, and to Ir of the surface; its sort is unchecked against measurements", "r²SCAN": 530.14, "RPBE": 530.2, "PBEsol": 530.39}], "agreement": {"margin": 0.1, "all methods": {"on_each_member's_sign": {"agree": 7, "disagree": 0}, "on_each_pair's_order": {"agree": 17, "disagree": 0, "too_close_to_tell": 4}}, "RPBE against r²SCAN": {"on_each_member's_sign": {"agree": 7, "disagree": 0}, "on_each_pair's_order": {"agree": 17, "disagree": 0, "too_close_to_tell": 4}, "mean_difference": 0.0629, "mean_absolute_difference_as_percent_of_the_mean_size": 0.0, "mean_absolute_difference_in_changes_between_members_as_percent_of_their_mean_size": 7.0}, "PBEsol against r²SCAN": {"on_each_member's_sign": {"agree": 7, "disagree": 0}, "on_each_pair's_order": {"agree": 17, "disagree": 0, "too_close_to_tell": 4}, "mean_difference": 0.257, "mean_absolute_difference_as_percent_of_the_mean_size": 0.0, "mean_absolute_difference_in_changes_between_members_as_percent_of_their_mean_size": 13.2}}}, {"quantity": "shift from free MoOCl4's O bonded to Mo, in eV", "methods_and_checks": ["Plane-wave PAW DFT in VASP 6.6.1, as the difference of total energies with and without a core hole, corrected on a surface for the hole's periodic images. Each functional takes the same structure, which r²SCAN+rVV10 in our DFT code relaxed, mostly from a learned potential's proposal. Each element's binding energies are tied to one measured line, so the functionals' agreement on their size shows little, and it's their changes between members that test them. The runs have a frozen core, and on our test molecules r²SCAN's 2p shifts of Al, Si, P and S were on average 6 to 7% larger than all-electron PySCF's, by up to 0.6 eV, and some metals' were off by as large a share or more. A small shift whose initial- and final-state parts nearly cancel can be off by a larger one. A member with unlike atoms of an element gives the sort that its note names. Unless the quantity names an element, that atom can be of another element from one member to the next, as the one that binds comes first. Outside metals each face has its own zero, its vacuum level, so a change of binding energy between faces includes that of their potentials, and spectra wouldn't show it as it stands. Members can differ in their site and coverage, and their own records have the known errors."], "members": [{"member": "bare Co(0001)", "note": "1s of O in Cl2MoO, bonded to Mo, and to 2 Co of the surface; counted from free MoOCl4's O bonded to Mo; its sort is unchecked against measurements", "r²SCAN": -3.51, "RPBE": -3.45, "PBEsol": -3.11}, {"member": "bare Cu(111)", "note": "1s of O in Cl3MoO, bonded to Mo, and to Cu of the surface; counted from free MoOCl4's O bonded to Mo; its sort is unchecked against measurements", "r²SCAN": -3.66, "RPBE": -3.66, "PBEsol": -3.37}, {"member": "bare Mo(110)", "note": "1s of O in ClMoO, bonded to Mo, and to 3 Mo of the surface; counted from free MoOCl4's O bonded to Mo; its sort is unchecked against measurements", "r²SCAN": -3.71, "RPBE": -3.61, "PBEsol": -3.28}, {"member": "bare Ru(0001)", "note": "1s of O in ClMoO, bonded to Mo, and to Ru of the surface; counted from free MoOCl4's O bonded to Mo; its sort is unchecked against measurements", "r²SCAN": -4.3, "RPBE": -4.22, "PBEsol": -3.91}, {"member": "bare Rh(111)", "note": "1s of O in Cl2MoO, bonded to Mo, and to Rh of the surface; counted from free MoOCl4's O bonded to Mo; its sort is unchecked against measurements", "r²SCAN": -3.74, "RPBE": -3.67, "PBEsol": -3.37}, {"member": "bare W(110)", "note": "1s of O, bonded to 3 W of the surface; counted from free MoOCl4's O bonded to Mo; its sort is unchecked against measurements", "r²SCAN": -3.65, "RPBE": -3.63, "PBEsol": -3.4}, {"member": "bare Ir(111)", "note": "1s of O in Cl3MoO, bonded to Mo, and to Ir of the surface; counted from free MoOCl4's O bonded to Mo; its sort is unchecked against measurements", "r²SCAN": -3.42, "RPBE": -3.37, "PBEsol": -3.09}], "agreement": {"margin": 0.1, "all methods": {"on_each_member's_sign": {"agree": 7, "disagree": 0}, "on_each_pair's_order": {"agree": 14, "disagree": 0, "too_close_to_tell": 7}}, "RPBE against r²SCAN": {"on_each_member's_sign": {"agree": 7, "disagree": 0}, "on_each_pair's_order": {"agree": 14, "disagree": 0, "too_close_to_tell": 7}, "mean_difference": 0.0543, "mean_absolute_difference_as_percent_of_the_mean_size": 1.5, "mean_absolute_difference_in_changes_between_members_as_percent_of_their_mean_size": 13.9}, "PBEsol against r²SCAN": {"on_each_member's_sign": {"agree": 7, "disagree": 0}, "on_each_pair's_order": {"agree": 14, "disagree": 0, "too_close_to_tell": 7}, "mean_difference": 0.351, "mean_absolute_difference_as_percent_of_the_mean_size": 9.5, "mean_absolute_difference_in_changes_between_members_as_percent_of_their_mean_size": 25.9}}}, {"quantity": "shift from the substrate's own line, of a surface atom that the species has changed, in eV", "methods_and_checks": ["Plane-wave PAW DFT in VASP 6.6.1, as the difference of total energies with and without a core hole, corrected on a surface for the hole's periodic images. Each functional takes the same structure, which r²SCAN+rVV10 in our DFT code relaxed, mostly from a learned potential's proposal. Each element's binding energies are tied to one measured line, so the functionals' agreement on their size shows little, and it's their changes between members that test them. The runs have a frozen core, and on our test molecules r²SCAN's 2p shifts of Al, Si, P and S were on average 6 to 7% larger than all-electron PySCF's, by up to 0.6 eV, and some metals' were off by as large a share or more. A small shift whose initial- and final-state parts nearly cancel can be off by a larger one. A member with unlike atoms of an element gives the sort that its note names. Unless the quantity names an element, that atom can be of another element from one member to the next, as the one that binds comes first. Outside metals each face has its own zero, its vacuum level, so a change of binding energy between faces includes that of their potentials, and spectra wouldn't show it as it stands. Members can differ in their site and coverage, and their own records have the known errors."], "members": [{"member": "bare Co(0001)", "note": "2p3/2 of surface Co bonded to 9 Co, and to O of the species; its own record has a doubt; its sort is unchecked against measurements", "r²SCAN": -0.09, "RPBE": -0.16, "PBEsol": -0.16}, {"member": "bare Cu(111)", "note": "2p3/2 of surface Cu bonded to 9 Cu, and to O of the species; its sort is unchecked against measurements", "r²SCAN": -0.15, "RPBE": -0.15, "PBEsol": -0.13}, {"member": "bare Mo(110)", "note": "3d5/2 of surface Mo bonded to 10 Mo, and to O of the species; its sort is unchecked against measurements", "r²SCAN": 0.02, "RPBE": -0.01, "PBEsol": -0.01}, {"member": "bare Ru(0001)", "note": "3d5/2 of surface Ru bonded to 9 Ru, and to O of the species; its sort is unchecked against measurements", "r²SCAN": -0.06, "RPBE": -0.06, "PBEsol": -0.04}, {"member": "bare Rh(111)", "note": "3d5/2 of surface Rh bonded to 9 Rh, and to O of the species; its sort is unchecked against measurements", "r²SCAN": -0.1, "RPBE": -0.13, "PBEsol": -0.13}, {"member": "bare W(110)", "note": "4f7/2 of surface W bonded to 10 W, and to O of the species; its sort is unchecked against measurements", "r²SCAN": 0.04, "RPBE": 0.02, "PBEsol": 0.02}, {"member": "bare Ir(111)", "note": "4f7/2 of surface Ir bonded to 9 Ir, and to O of the species; its sort is unchecked against measurements", "r²SCAN": -0.06, "RPBE": -0.06, "PBEsol": -0.06}], "agreement": {"margin": 0.1, "all methods": {"on_each_member's_sign": {"agree": 1, "disagree": 0, "too_close_to_tell": 6}, "on_each_pair's_order": {"agree": 6, "disagree": 0, "too_close_to_tell": 15}}, "RPBE against r²SCAN": {"on_each_member's_sign": {"agree": 1, "disagree": 0, "too_close_to_tell": 6}, "on_each_pair's_order": {"agree": 6, "disagree": 0, "too_close_to_tell": 15}, "mean_difference": -0.0214, "mean_absolute_difference_as_percent_of_the_mean_size": null, "mean_absolute_difference_in_changes_between_members_as_percent_of_their_mean_size": null}, "PBEsol against r²SCAN": {"on_each_member's_sign": {"agree": 1, "disagree": 0, "too_close_to_tell": 6}, "on_each_pair's_order": {"agree": 6, "disagree": 0, "too_close_to_tell": 15}, "mean_difference": -0.0157, "mean_absolute_difference_as_percent_of_the_mean_size": null, "mean_absolute_difference_in_changes_between_members_as_percent_of_their_mean_size": null}}}]}